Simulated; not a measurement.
{"formula": "Ca2PtAl4Ge2", "space_group": "I4/mmm", "property": "electric field gradients and quadrupole couplings", "method": {"name": "r²SCAN", "program": "dft", "known_error": "These runs use's own PAW data, which differ from the ground state's."}, "notes": ["The gradients are for atoms at rest. Vzz is the tensor's principal value of largest size. A coupling is the size of eQVzz/h, for the isotope's tabulated quadrupole moment Q (Stone, IAEA, INDC(NDS)-0833, 2021).", "Spin–orbit coupling is left out, which can move the gradients at and beside Pt. In our tests it moved some heavy elements' by next to nothing, and Bi's in Bi₂Se₃ by over half.", "We haven't compared a gradient at Pt with measurement, so the known error doesn't cover it."], "caution": "Some of these results are doubtful; see the notes after them.", "structure": {"cell": {"a": 4.245, "c": 19.912}, "sites": [["Ca", "4e", 0, 0, 0.1871], ["Pt", "2a", 0, 0, 0], ["Al", "8g", 0, 0.5, 0.0689], ["Ge", "4e", 0, 0, 0.3453]], "relaxed_in": "r²SCAN", "starting_structure": "a calculated one, made by putting other elements into a structure from the Materials Project or the Crystallography Open Database and relaxing it with the learned potential PET-OMat"}, "values": {"sites": {"Ca": {"Vzz_1e21_V_per_m2": 0.56, "asymmetry": 0.0, "isotope": "43Ca", "quadrupole_coupling_size_MHz": 0.551, "highest_NQR_line_MHz": 0.118}, "Pt": {"Vzz_1e21_V_per_m2": 9.65, "asymmetry": 0.0, "Vzz_axis": "along c"}, "Al": {"Vzz_1e21_V_per_m2": 3.53, "asymmetry": 0.85, "isotope": "27Al", "quadrupole_coupling_size_MHz": 12.5, "highest_NQR_line_MHz": 3.4}, "Ge": {"Vzz_1e21_V_per_m2": -2.05, "asymmetry": 0.0, "isotope": "73Ge", "quadrupole_coupling_size_MHz": 9.72, "highest_NQR_line_MHz": 1.62}}}, "ground_state": {"method": "r²SCAN", "program": "dft", "energy_above_hull_meV_per_atom": 0, "magnetic_order": "none"}, "notes_on_the_results": {"notes": ["By Löwdin's projections in the DFT code, Pt's d orbitals hold 8.97 electrons, and dxy + dx²−y² − (dxz + dyz)/2 − dz² is −0.02, with z along the axis of Vzz. These counts move charge from anions to cations, so they compare only between sites with like neighbours, and to about 0.03 electron. A positive imbalance makes Vzz more positive, but uneven p orbitals, which aren't counted, often outweigh it.", "The gradient at Pt is what is left of large parts that cancel.", "At Ca, Al and Ge, a coarser mesh of k-points may change the gradient by up to a quarter, or by 0.04 × 10²¹ V/m² where it is small.", "Where the asymmetry is near 1, Vzz's sign and axis say little."]}, "run_times": {"this_property": ["r²SCAN single point with electric field gradients (9 atoms, 2,352 k-points): 72 s on 4 vCPUs (Intel Xeon).", "r²SCAN single point with electric field gradients on a coarser k-mesh as a check (9 atoms, 1,125 k-points): 20 s on 4 vCPUs (Intel Xeon).", "r²SCAN single point (9 atoms, 512 k-points): 17 s on 4 vCPUs (AMD EPYC).", "Together these used 7.3 vCPU-minutes."]}}